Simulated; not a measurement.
{"formula": "CsSbF6", "space_group": "R-3m", "property": "relaxed structure and formation energy", "method": {"name": "r²SCAN", "program": "dft", "known_error": "On oxides and halides in our tests, it missed measured formation enthalpies by 0.07 eV per atom and volumes by 1% on average. Its competing phases and elements may have used any of our builds. Put on one zero, their energies agreed within 0.13 meV per atom in nine of ten, but about one magnetic run in fifty ended in another state."}, "notes": ["A learned potential took the relaxation's first steps, and DFT finished it. No distortion of lower symmetry was looked for, except any that an order of spins or orbitals brings, so the crystal may be unstable against one.", "The values with spin–orbit coupling rest on a further run, with no atom moved. All the others leave it out.", "The hull is built from a list of measured and predicted phases of these elements, in the same method. Most of those were relaxed by a learned potential and then loosely by DFT, which in a few left the potential's cell as it was.", "The formation energy is relative to bcc Cs, rhombohedral Sb and F₂ molecules.", "The gap of a halide in r²SCAN is typically 25 to 35% too narrow, by our tests."], "values": {"formation_energy_eV_per_atom": -2.797, "energy_above_hull_meV_per_atom": 0, "cohesive_energy_eV_per_atom": 3.86, "band_gap_eV": 6.27, "gap_is_direct": true, "least_direct_gap_eV": 6.27, "density_g_per_cm3": 4.05, "volume_Å3_per_atom": 18.88, "magnetic_order": "none", "formation_energy_with_spin_orbit_eV_per_atom": -2.792, "band_gap_with_spin_orbit_eV": 6.28, "least_direct_gap_with_spin_orbit_eV": 6.28, "dimensions_of_bonding": 3, "is_polar": false, "nearest_neighbours_Å": {"Sb–F": 1.9, "Cs–F": 3.12}, "neighbours": {"Cs": "12 F (6 at 3.12 and 6 at 3.31 Å)", "Sb": "6 F at 1.90 Å [SbF₆ octahedron]", "F": "1 Sb at 1.90 Å and 2 Cs at 3.12 and 3.31 Å"}, "lowest_mixture_of_other_formulas": [{"formula": "CsSb2F11", "space_group": "P2_1/c", "share_of_atoms": 0.7, "formation_energy_eV_per_atom": -2.643, "structure_is_from": "the Materials Project"}, {"formula": "Cs3SbF8", "space_group": "P6_3mc", "share_of_atoms": 0.3, "formation_energy_eV_per_atom": -2.843, "structure_is_by_analogy": true}], "energy_above_that_mixture_meV_per_atom": -95}, "measured": ["Measured on CsSbF6 (R-3): volume 18.62 Å³/atom (diffraction)."], "structure": {"cell": {"a": 8.036, "c": 8.103}, "sites": [["Cs", "3a", 0, 0, 0], ["Sb", "3b", 0, 0, 0.5], ["F", "18h", 0.1102, 0.8898, 0.6375]], "relaxed_in": "r²SCAN", "before_relaxation": {"source": "a calculated one from the Alexandria database", "space_group": "R-3m", "cell": {"a": 8.16, "c": 8.261}, "sites": [["Cs", "3a", 0, 0, 0], ["Sb", "3b", 0, 0, 0.5], ["F", "18h", 0.11, 0.89, 0.6368]]}}, "notes_on_the_results": {"notes": ["Another structure of this formula, a measured one (COD 1529843) in space group R-3, lies 5 meV per atom below the crystal, which counts as a tie, and its volume is about 5% smaller.", "The relaxed crystal is itself among the listed phases, one from Alexandria.", "No moments survive from a start with parallel spins.", "The band gap is direct, at Γ."]}, "run_times": {"relaxation_and_ground_state": ["The learned potential PET-MAD, first guess at the structure, which DFT may not use (8 atoms): 11 s on 4 vCPUs (AMD EPYC).", "r²SCAN single point, 3 runs (8 atoms): from 7 s (54 k-points) to 12 s (7×7×7 k-mesh) on 4 vCPUs (Intel Xeon), summing to 29 s.", "r²SCAN relaxation (8 atoms, 80 k-points, 4 steps): 10 s on 4 vCPUs (Intel Xeon).", "r²SCAN single point with band energies, 2 runs (8 atoms, 80 k-points): 7 s (bands at 3 k-points) and 12 s (bands at 63 k-points) on 4 vCPUs (Intel Xeon).", "r²SCAN+SOC single point with band energies (8 atoms, 54 k-points, bands at 8 k-points): 14 s on 4 vCPUs (Intel Xeon).", "Together these used 5.5 vCPU-minutes."]}}